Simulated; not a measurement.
{"formula": "La5Sn2Te2", "space_group": "Cmce", "property": "orbital make-up of the electronic states", "method": {"name": "r²SCAN+rVV10, with Löwdin's projections of the states", "program": "our DFT code", "known_error": "In our tests on 61 crystals, our DFT code and VASP agreed within 0.05 eV on a centre and 1 point on a share nine times in ten, but another choice of orbitals often changes a share by 10 to 60% of itself, and typically moves a centre by 0.1 eV, or by 0.3 for an early metal's d and 0.7 for a metal's p."}, "notes": ["Our DFT code projects the states on free atoms' orbitals, made orthogonal by Löwdin's method, and our own script averages over energy, so counts and shares are approximate.", "A shell's centre is the mean energy of the middle 80% of its filled states, over all its element's atoms, and its marks are the means around their 10% and 90% points. Its count includes its share of the bonds, so a formally empty shell has one too.", "Energies are from the Fermi level, and states are counted down to −12 eV, or −17 for La 5d, Sn 5s, Sn 5p, Te 5s and Te 5p. A shell may have gaps between its marks, so its centre is a mean and needn't be a level. Weight in a distant band can pull a mark far out, and the centre too.", "Densities of states are of both spins, and are converged to about 5%, except beside narrow peaks and in dips. Those at the Fermi level are averaged over about 0.1 eV, so beside a steep edge they take in its tail.", "The rest of the states lies in shells that aren't named, such as most elements' outer s, or in no orbital, as between the atoms. Most metals' empty p shells aren't projected on, so their neighbours' counts and shares take in part of that weight.", "The d shell of La is wide enough to take in part of the neighbours' states, so its weight in the filled states and at the Fermi level can be too high.", "The f shell of La is empty in the free atom, so its count is mixed in from other states, and its weight in the filled states and at the Fermi level depends much on the projection.", "These states are calculated without spin–orbit coupling, which would split Sn 5p and Te 5p."], "caution": "The crystal's structure or ground state is in some doubt; see the notes after the results.", "values": {"filled_shells": {"La 5d": {"electrons_per_atom": 2.2, "centre_eV": -1.92, "lower_mark_eV": null, "upper_mark_eV": -0.2}, "La 4f": {"electrons_per_atom": 0.1, "centre_eV": -1.7, "lower_mark_eV": -4.4, "upper_mark_eV": -0.1}, "Sn 5s": {"electrons_per_atom": 1.3, "centre_eV": -7.17, "lower_mark_eV": -8.0, "upper_mark_eV": -5.8}, "Sn 5p": {"electrons_per_atom": 2.8, "centre_eV": -1.88, "lower_mark_eV": -3.3, "upper_mark_eV": -1.0}, "Te 5s": {"electrons_per_atom": 1.6, "centre_eV": -12.05, "lower_mark_eV": -12.2, "upper_mark_eV": -11.9}, "Te 5p": {"electrons_per_atom": 4.4, "centre_eV": -3.86, "lower_mark_eV": -4.5, "upper_mark_eV": -3.0}}, "states_at_the_fermi_level_per_eV_per_atom": 0.74, "mean_states_per_eV_per_atom_in_ranges_from_the_fermi_level": {"−1.5 to 0 eV": 0.55, "−0.3 to 0 eV": 0.9, "0 to 0.3 eV": 0.73, "0 to 1.5 eV": 1.22}, "shares_at_the_fermi_level_percent": {"La 5d": 80, "La 4f": 7, "Sn 5p": 5, "Te 5p": 2, "the rest": 6}, "states_at_the_fermi_level_per_eV_per_atom_of_its_element": {"La 5d": 1.07, "La 4f": 0.087, "Sn 5s": 0.01, "Sn 5p": 0.16, "Te 5s": 0.01, "Te 5p": 0.062}}, "structure": {"cell": {"a": 16.215, "b": 8.508, "c": 8.534}, "sites": [["La", "4a", 0, 0, 0], ["La", "16g", 0.1344, 0.1714, 0.3315], ["Sn", "8f", 0, 0.1276, 0.6278], ["Te", "8d", 0.203, 0, 0]], "relaxed_in": "r²SCAN+rVV10", "starting_structure": "a calculated one from the Alexandria database"}, "ground_state": {"method": "r²SCAN+rVV10", "program": "our DFT code", "energy_above_hull_meV_per_atom": 31, "magnetic_order": "antiferromagnetic"}, "notes_on_the_results": {"notes": ["Part of La 5d lies far down, among the s bands, which pull its lower mark down to −6.2 eV, so that isn't given as a value.", "Within 1.5 eV of the Fermi level the density of states, per eV and atom and averaged over about 0.1 eV, is highest (3.43) at the upper end of that range. Within 1.5 eV of the Fermi level it is lowest (0.035) at −0.80 eV.", "The remaining notes are on the crystal's structure and ground state.", "Only some starts reach its moments, and DFT often gives such a metal moments that the real one lacks, so this one's may not be real."]}, "run_times": {"this_property": ["Our DFT code, r²SCAN+rVV10 single point with density of states (36 atoms, 48 k-points, 256-point k-mesh for the density of states, spin-polarised): 11 min on 16 vCPUs (AMD EPYC)."]}}